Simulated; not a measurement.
{"formula": "AgFeSe2", "space_group": "I-42d", "property": "relaxed structure and ground state", "method": {"name": "MS2", "program": "VASP 6.6.1", "in_general": "The crystal is relaxed with density functional theory in VASP, a plane-wave PAW code, using MS2, a meta-GGA functional, with spin. DFT starts from a learned potential's guess (PET-MAD or PET-OMat) where that lies near the starting structure, and from the starting structure too where the guess goes far. A few collinear magnetic orders are tried wherever a moment survives, and the relaxation keeps the starting symmetry unless such an order lowers it. All this is at 0 K, for perfectly ordered crystals, without zero-point energy, spin–orbit coupling, a Hubbard U or long-range dispersion forces. VASP gives the energies, forces and stresses, and our own optimiser moves the atoms and the cell, with the stress corrected for the finite cutoff. In our tests, runs on one structure settled in states up to 0.17 eV per atom apart, and volumes were up to 8% too small."}, "structure": {"cell": {"a": 5.875, "c": 10.885}, "sites": [["Ag", "4a", 0, 0, 0], ["Fe", "4b", 0, 0, 0.5], ["Se", "8d", 0.2877, 0.25, 0.125]], "relaxed_in": "MS2", "starting_structure": "a calculated one from the Alexandria database", "before_relaxation": {"space_group": "I-42d", "cell": {"a": 5.92, "c": 11.084}, "sites": [["Ag", "4a", 0, 0, 0], ["Fe", "4b", 0, 0, 0.5], ["Se", "8d", 0.2869, 0.25, 0.125]]}}, "values": {"volume_Å3_per_atom": 23.48, "density_g_per_cm3": 5.69, "formation_energy_eV_per_atom": -0.114, "band_gap_eV": 0.65, "least_direct_gap_eV": 0.82, "magnetic_order": "antiferromagnetic", "net_spin_moment_μB_per_formula_unit": 0.0, "largest_atomic_spin_moment_μB": 3.34}, "notes_on_the_results": {"notes": ["Relaxed AgFeSe₂: space group I-42d, 8 atoms in the primitive cell, 23.48 Å³ per atom, 5.69 g/cm³", "Neighbours: Ag has 4 Se at 2.62 Å [AgSe₄ tetrahedron, angles 106 to 117°]. Fe has 4 Se at 2.36 Å [FeSe₄ tetrahedron]. Se has 2 Fe at 2.36 Å (116° apart) and 2 Ag at 2.62 Å.", "Formation energy: −0.114 eV per atom, from fcc Ag (space group Fm-3m), ferromagnetic bcc Fe (space group Im-3m) and trigonal Se (space group P3_121).", "Magnetism: antiferromagnetic, with no net moment. Spins are opposed in all of the Fe–Fe pairs at 4.00 Å. The spins form alternating (001) layers, 2.7 Å apart. The moments within atomic spheres, whose radii are about 0.4 of each atom's shortest bond and so grow with it, are Fe ±3.34 μB.", "This is the lowest state found from seven collinear starts. On the structure relaxed from parallel spins, rougher runs with fewer k-points give the states these energies in meV per Fe, by the share of Fe–Fe pairs that are opposed: this order (all at 4.04 Å and none at 5.83 Å), −364; 3/4 at 4.04 Å and half at 5.83 Å, −291; half at 4.04 Å and none at 5.83 Å, −200; half at 4.04 Å and all at 5.83 Å, −188; parallel, 0. With each relaxed and with the full k-points, this state lies 386 meV per Fe below parallel spins. The list leaves out further states, from −110 up. In the list, the state at 0 is a metal.", "Band gap (MS2): 0.65 eV, indirect, from the zone-boundary point k = (0.5, 0.5, 0) to the zone-boundary point k = (0, 0, 1). The least direct gap is 0.82 eV, at the zone-boundary point k = (0.5, 0.5, 0). Here k is in the reciprocal axes of the conventional cell."]}, "run_times": {"this_calculation": ["The learned potential PET-OMat, first guess at the structure, which DFT may not use (8 atoms): 9 s on 4 vCPUs (AMD EPYC).", "VASP, MS2 single point, 5 runs (8 atoms, light settings): from 5.7 min (32 k-points, spin-polarised) to 14 min (147 k-points, spin-polarised) on 4 vCPUs (Intel Xeon), summing to 49 min.", "VASP, MS2 single point, 6 runs (spin-polarised): from 4.3 min (8 atoms, 5×5×5 k-mesh) to 17 min (16 atoms, 64 k-points, light settings) on 16 vCPUs (AMD EPYC), summing to 69 min.", "The learned potential PET-OMat, finite-difference Hessian to precondition DFT's relaxation, 2 runs (8 atoms): 11 to 12 s each on 4 vCPUs (AMD EPYC).", "VASP, MS2 relaxation, 2 runs (8 atoms, spin-polarised): 14 min (75 k-points, 4 steps) and 19 min (5×5×5 k-mesh, 3 steps) on 16 vCPUs (AMD EPYC).", "VASP, MS2 single point with band energies (8 atoms, 5×5×5 k-mesh, bands at 105 k-points, spin-polarised): 9.4 min on 16 vCPUs (AMD EPYC).", "Together these used 33 vCPU-hours."]}}